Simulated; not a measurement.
{"formula": "LaIrC2", "space_group": "Cc", "property": "optical response and colour of a metal", "method": {"name": "r²SCAN", "program": "dft", "known_error": "In our tests on 21 metals, its reflectance near 633 nm missed the measured one by 4 percentage points in the median, but by 19 to 28 in copper, TiN and AuAl₂, and in an earlier test by 38 in VN."}, "notes": ["The spectrum is that of independent particles, without local fields or spin–orbit coupling. The free electrons' damping isn't calculated, but taken as 0.1 eV. The transitions between bands are smeared by 0.1 eV, and their lifetimes, which would smooth peaks and dips, are left out.", "A reflectance is a flat surface's at normal incidence, and the colour is that of its mirror reflection in daylight. They and ε are means over polarisations. The film is free-standing and has that mean ε, and the sunlight is AM1.5G. The sphere is far smaller than the wavelength, and a value for a range is a mean over photon energy. The dip is the lowest clear local minimum from 390 to 750 nm, and its place is only rough.", "r²SCAN misplaces the f levels of La, so the transitions from or to them are unreliable."], "caution": "Some of these results are doubtful; see the notes after them.", "values": {"unscreened_plasma_energy_of_free_electrons_eV": null, "polarisation_of_plasmon_and_onset": "none, as they are those of the mean ε", "lowest_plasmon_eV": null, "interband_onset_eV": null, "reflectance_percent": {"450 nm": 41, "550 nm": 43, "633 nm": 48, "650 nm": 47}, "permittivity_at_633_nm": {"ε1": 14, "ε2": 19}, "dip_in_reflectance": {"wavelength_nm": 490, "reflectance_percent": 38}, "interband_ε2": {"0.5 eV": 6.8, "0.75 eV": 6.5, "1 eV": 9.0, "1.25 eV": 7.3, "1.5 eV": 7.9, "2 eV": 19, "3 eV": 16, "5 eV": 7.5}, "colour_CIELAB": {"L*": 72, "a*": 5, "b*": 3, "C*": 6}, "sunlight_absorbed_by_an_opaque_piece_percent": 58, "daylight_through_a_10_nm_film_percent": 30, "width_of_hyperbolic_range_eV": 0.0, "absorption_of_a_small_sphere_in_water_um2_per_um3": {"400 to 700 nm": 10, "700 to 1350 nm": 2.5}, "mean_interband_ε2_from_800_to_2500_nm": 7.5}, "structure": {"cell": {"a": 5.648, "b": 5.667, "c": 7.794, "beta": 102.37}, "sites": [["La", "4a", 0, 0.0743, 0], ["Ir", "4a", 0.0593, 0.4229, 0.6894], ["C", "4a", 0.3364, 0.1782, 0.7725], ["C", "4a", 0.485, 0.0861, 0.9196]], "relaxed_in": "r²SCAN", "starting_structure": "a guess, made by putting other elements into another crystal's structure, and relaxing or resizing it with learned potentials"}, "ground_state": {"method": "r²SCAN", "program": "dft", "energy_above_hull_meV_per_atom": 12, "magnetic_order": "none"}, "notes_on_the_results": {"notes": ["In this method it is a semimetal, whose few free carriers depend on how the Fermi level is smeared. Their plasma energy comes out about 1.2 eV (1.5 at 9° from a, 1.4 along b and 0.7 nearly perpendicular to the ab plane), which is too rough to count as a value, and the plasmon gets none either.", "Up to 8 eV, the mean ε₂ of the transitions between bands has local peaks of 19 at 2.0 eV and 16 at 3.0 eV. It is already over 1 at 0.3 eV, the lowest energy that is looked at, so no onset is given.", "At 633 nm, depending on the polarisation, the reflectance runs from 44 to 50%, a contrast of 6 points.", "The absorption of a small sphere of it in water has no strong, clear peak between 0.5 and 5 eV, but rises to 46 μm² per μm³ by 5 eV. The sphere's plasmon needs ε₁ near −3.5 and a small ε₂.", "From 7.34 eV to 7.88 eV, ε₁ is negative for one polarisation and positive for another, and that is the widest of several such stretches. But to count as hyperbolic it has to be larger in size than ε₂ in both, and no such range is 0.05 eV wide. Within that stretch it comes nearest at 7.56 eV, where ε is −0.53 + 6.0i at 25° from c and 1.2 + 6.8i at 13° from a.", "The remaining notes are on the crystal's structure and ground state.", "The ground state's bands, in r²SCAN, touch or overlap only slightly, and that functional can close a real gap."]}, "run_times": {"this_property": ["r²SCAN single point with independent-particle optics (8 atoms, 484 k-points, 72 empty bands, k·p interpolation between the k-points): 47 min on 4 vCPUs (AMD EPYC)."]}}